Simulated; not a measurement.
{"formula": "MnTiMoO6", "space_group": "P4_2nm", "property": "band gap", "method": {"name": "HSE06, without phonons or spin–orbit coupling", "program": "dft", "known_error": "In our tests on 44 magnetic insulators of 3d metals, HSE06 missed the measured gap, mostly an edge of absorption, by 0.7 eV on average, and was usually too wide."}, "notes": ["The least direct gap is taken within one spin.", "HSE06's band edges were sought on its k-mesh, at points where the ground state's bands lie at or near their edges, and where its own levels pointed to a narrower gap. So a place that symmetry doesn't fix is usually taken from those bands, and is only rough.", "An atomic sphere holds only a third to three quarters of a 4d or 5d ion's spin.", "Coordinates of k are in the reciprocal axes of the conventional cell.", "The remaining notes are on the crystal's structure and ground state.", "The gap in r²SCAN+U may be too narrow, but a U on Mo or W can also open a gap in a crystal that is really a metal.", "r²SCAN+U can choose the wrong magnetic order, or give one to a crystal that really has none."], "caution": "Some of these results are doubtful; see the notes after them.", "structure": {"cell": {"a": 4.548, "c": 9.254}, "sites": [["Mn", "2a", 0, 0, 0], ["Ti", "2a", 0, 0, 0.338], ["Mo", "2a", 0, 0, 0.667], ["O", "4c", 0.1992, 0.1992, 0.4973], ["O", "4c", 0.2013, 0.2013, 0.8267], ["O", "4c", 0.2049, 0.2049, 0.173]], "relaxed_in": "r²SCAN+U (U = 1.7 eV on Mn, 1.4 eV on Ti and 2.7 eV on Mo)", "starting_structure": "a calculated one from the Alexandria database"}, "values": {"band_gap_eV": 1.34, "gap_type": "indirect", "valence_top_at": "near k = (0.2, 0.2, 0)", "conduction_bottom_at": "near k = (0.5, 0.22, 0.5)", "least_direct_gap_eV": 1.4, "least_direct_gap_at": "near k = (0.5, 0.15, 0.5)", "sizes_of_the_largest_moments_within_atomic_spheres_μB": {"Mn": 3.45, "Mo": 0.51}}, "ground_state": {"method": "r²SCAN+U", "program": "dft", "energy_above_hull_meV_per_atom": 62, "band_gap_eV": 0.69, "magnetic_order": "ferromagnetic"}, "notes_on_the_results": {"notes": ["Both edges belong to the majority spin.", "HSE06 can hold up moments and open a false gap in a compound of a 4d or 5d metal that is really a metal, as many ruthenates and molybdates are."]}, "run_times": {"this_property": ["HSE06 single point with band energies (18 atoms, 75 k-points, bands at 10 k-points, spin-polarised): 60 s on 16 vCPUs (AMD EPYC)."]}}